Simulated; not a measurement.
{"formula": "YRh3", "space_group": "P6_3/mmc", "property": "optical response and colour of a metal", "method": {"name": "r²SCAN", "program": "dft", "known_error": "In our tests on 21 metals, its reflectance near 633 nm missed the measured one by 4 percentage points in the median, but by 19 to 28 in copper, TiN and AuAl₂, and in an earlier test by 38 in VN."}, "notes": ["The spectrum is that of independent particles, without local fields or spin–orbit coupling. The free electrons' damping isn't calculated, but taken as 0.1 eV. The transitions between bands are smeared by 0.1 eV, and their lifetimes, which would smooth peaks and dips, are left out.", "A reflectance is a flat surface's at normal incidence, and the colour is that of its mirror reflection in daylight. They and ε are means over polarisations. The film is free-standing and has that mean ε, and the sunlight is AM1.5G. The sphere is far smaller than the wavelength, and a value for a range is a mean over photon energy.", "The lowest plasmon is taken as the first energy at which ε₁ rises through zero with an ε₂ under 2, or under 5 if that zero is sharp. The strongest peak of energy loss can lie far higher. Over 8 eV ε₁ often grazes zero, so the plasmon can be many eV wide, and another zero could have counted. Its energy hasn't been tested against measurement."], "caution": "The crystal's structure or ground state is in some doubt; see the notes after the results.", "values": {"unscreened_plasma_energy_of_free_electrons_eV": 3.78, "least_unscreened_plasma_energy_over_polarisations_eV": 3.32, "polarisation_of_plasmon_and_onset": "across c", "lowest_plasmon_eV": 10.14, "interband_onset_eV": null, "reflectance_percent": {"450 nm": 60, "550 nm": 67, "633 nm": 68, "650 nm": 68}, "permittivity_at_633_nm": {"ε1": -12, "ε2": 30}, "interband_ε2": {"0.5 eV": 105, "0.75 eV": 67, "1 eV": 50, "1.25 eV": 45, "1.5 eV": 42, "2 eV": 28, "3 eV": 16, "5 eV": 7.0}, "plasmonic_quality_−ε1/ε2_at_633_nm": 0.41, "colour_CIELAB": {"L*": 85, "a*": -1, "b*": 5, "C*": 6}, "sunlight_absorbed_by_an_opaque_piece_percent": 32, "daylight_through_a_10_nm_film_percent": 17, "width_of_hyperbolic_range_eV": 0.0, "absorption_of_a_small_sphere_in_water_um2_per_um3": {"400 to 700 nm": 13, "700 to 1350 nm": 3.3}, "mean_interband_ε2_from_800_to_2500_nm": 57}, "structure": {"cell": {"a": 5.223, "c": 17.369}, "sites": [["Y", "2c", "1/3", "2/3", 0.25], ["Y", "4f", "1/3", "2/3", 0.0422], ["Rh", "2a", 0, 0, 0], ["Rh", "2b", 0, 0, 0.25], ["Rh", "2d", "1/3", "2/3", 0.75], ["Rh", "12k", 0.1672, 0.3344, 0.6265]], "relaxed_in": "r²SCAN", "starting_structure": "a calculated one from the Materials Project"}, "ground_state": {"method": "r²SCAN", "program": "dft", "energy_above_hull_meV_per_atom": 0, "magnetic_order": "none"}, "notes_on_the_results": {"notes": ["The free electrons' plasma energy is 3.78 eV (4.0 across c and 3.3 along c). The plasmon is given for light polarised across c, where the crystal conducts best. With the transitions between bands, the lowest plasmon lies at 10.14 eV, where that polarisation's ε₁ rises through zero and ε₂, with the free electrons' part, is 0.96.", "For light polarised across c, the ε₂ of the transitions between bands is already over 1 at 0.3 eV, the lowest energy that is looked at, so no onset is given. A clear window, in which it stays under 1 just above the plasmon, is looked for only where the plasmon lies under 5 eV.", "At 633 nm, depending on the polarisation, it reflects 65% across c and 73% along c, a contrast of 8 points.", "The absorption of a small sphere of it in water has no strong, clear peak between 0.5 and 5 eV, but rises to 78 μm² per μm³ by 5 eV. The sphere's plasmon needs ε₁ near −3.5 and a small ε₂.", "The remaining notes are on the crystal's structure and ground state.", "Learned potentials relaxed some other structures of this formula and put them higher, and DFT didn't calculate them, so one may still be lower."]}, "run_times": {"this_property": ["r²SCAN single point with independent-particle optics (24 atoms, 243 k-points, 241 empty bands): 78 min on 16 vCPUs (AMD EPYC)."]}}